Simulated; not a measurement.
{"formula": "MgZnSe2", "space_group": "Pmn2_1", "property": "vacancy", "of": {"defect": "Se vacancy", "site": ["Se", "2a", 0, 0.3832, 0.264], "charge": 0}, "method": {"name": "r²SCAN+rVV10 supercell, relaxed in a fixed cell", "program": "dft", "known_error": "In 25 pure metals the vacancy's energy was 0.3 eV from the measured one on average and up to 1.1 eV off, and five vacancies other than O's in compounds with a gap were 0.2 to 1.1 eV too low; no alloy or metallic compound was checked, and of magnetic compounds only two oxides, whose O vacancies were 0.3 and 0.9 eV too high."}, "notes": ["It is in a supercell of 64 atoms that repeats every 11.6 Å.", "In the compound the chemical potential of Se is at most its element's, and wherever it is lower, the vacancy costs less by as much.", "Only the neutral defect was calculated, though in a crystal with a gap a charged one may cost less.", "An element's sites are numbered in the order in which the structure lists them.", "The remaining notes are on the crystal's structure and ground state.", "The gap in r²SCAN+rVV10 is typically 20 to 30% too narrow, by our tests."], "values": {"formation_energy_with_its_atom_put_in_its_element_eV": 4.01, "the_same_with_no_atom_moved_eV": 4.72, "element_as": "trigonal Se (space group P3_121)", "change_of_net_moment_muB": 0.0}, "structure": {"cell": {"a": 4.08, "b": 8.203, "c": 5.783}, "sites": [["Mg", "2a", 0, 0.1315, 0], ["Zn", "2a", 0, 0.6188, 0.004], ["Se", "2a", 0, 0.3832, 0.264], ["Se", "2a", 0, 0.8679, 0.2374]], "relaxed_in": "r²SCAN+rVV10", "starting_structure": "a calculated one from the Alexandria database"}, "ground_state": {"method": "r²SCAN+rVV10", "program": "dft", "energy_above_hull_meV_per_atom": 25, "magnetic_order": "none"}, "notes_on_the_results": {"notes": ["Of the sites that DFT relaxed, the cheapest is Se1.", "Relaxing moves the nearest atoms: 3 Zn by between 0.68 Å inwards and 0.59 Å outwards; 1 Mg by 0.29 Å inwards. The distances that shorten by 0.4 Å or more, to under 3.6 Å, are 1 Zn–Zn from 4.04 to 2.70 Å, 1 Mg–Zn from 4.00 to 3.23 Å and 1 Mg–Zn from 4.10 to 3.36 Å.", "The crystal's gap in r²SCAN+rVV10 is 2.49 eV, and the vacancy leaves no level deep in it, and no free electrons or holes. Its filled levels lie up to about 0.1 eV above the valence band, so any electrons that it frees lie there or lower.", "A learned potential (PET-OMat) gave DFT its first guesses. It also pushed the atoms around this vacancy to look for other minima, and the lowest that it reached in that way led DFT to the form that counts. Such a search can miss a still lower one. Also relaxed: Se2, 0.12 eV higher (its largest move is Zn's 0.69 Å and its shortest new contact is Mg–Zn at 3.23 Å); Se1 from its first guess, 0.18 eV higher (its largest move is Zn's 0.83 Å, its shortest new contact is Mg–Zn at 3.01 Å and its highest filled level lies about 0.4 eV above the valence band)."]}, "run_times": {"this_property": ["The learned potential PET-OMat, relaxations of a supercell with a vacancy (63 atoms, 2 defect positions): 52 s on 16 vCPUs (AMD EPYC).", "r²SCAN+rVV10 relaxation in a fixed cell, 6 runs (9 k-points): from 76 s (63 atoms, 5 steps) to 3.3 min (63 atoms, 12 steps) on 16 vCPUs (Intel Xeon), summing to 11 min.", "r²SCAN+rVV10 single point, 14 runs (63 atoms): from 34 s (9 k-points) to 2.4 min (9 k-points, spin-polarised) on 16 vCPUs, summing to 20 min.", "r²SCAN+rVV10 single point, 2 runs (8 atoms): 12 s (128 k-points) and 13 s (72 k-points) on 4 vCPUs (Intel Xeon Platinum 8488C).", "Together these used 8.4 vCPU-hours.", "Its runs, timed or not, include those on the perfect crystal, but not any shared ones behind its element's energy."]}}